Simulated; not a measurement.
{"material": "amorphous Fe₅₈Nb₂₀Cr₁₁Sc₁₁", "family": "amorphous magnetic alloys rich in chromium", "design": {"base": "Fe", "second": "Cr", "second_percent": 11, "third": "Sc", "third_percent": 11, "fourth": "Nb", "fourth_percent": 20}, "nominal_atomic_percent": {"Cr": 11.0, "Fe": 58.0, "Nb": 20.0, "Sc": 11.0}, "method": "One cell of this glass, which learned potentials quenched from the melt and DFT then relaxed. One cell's values scatter about the glass's. So fast a quench leaves more disorder than a real glass has, and the composition may really crystallise or unmix. VASP then calculated the cells in r²SCAN at one k-point, with collinear spin from a ferromagnetic start. A cell counts as relaxed if no force is over 0.15 eV/Å. A learned potential proposes how the ions follow a strain, and directions in which it slides are pinned. That can leave one cell's modulus a fifth too high. The moduli are Voigt's averages, an upper bound. Neighbours are counted within the mean of their solid-angle shells, and their means are over the atoms. The mean bond length averages each kind of bond's median. The formation energy is from the elements' crystals and molecules, whose runs had their own cutoff and k-meshes, with no correction.", "check_against_measurements": {"summary": "No magnetisation of this sort of alloy was compared with measurement. The spins were held collinear, and each calculation started from a ferromagnet. No other arrangement was tried, so this may not be even the calculation's own lowest state. A real alloy of this sort may be non-collinear, a spin glass or not ferromagnetic at all, so its magnetisation may be far lower, and its density and stiffness may differ with that. Two iron alloys with only 5% Cr came out 0.31 and 0.35 T above their measured magnetisations, and two glasses with Cr and Mo about a quarter too soft.", "properties": {}}, "caution": "Some of these results are doubtful; see the notes after them.", "atoms_in_the_cell": {"Cr": 11, "Fe": 59, "Nb": 21, "Sc": 11}, "density_g_per_cm3": 7.101, "youngs_modulus_gpa": 114.667, "mean_coordination": 12.627, "mean_bond_length_angstrom": 2.749, "formation_energy_ev_per_atom": 0.189, "bulk_modulus_gpa": 133.26, "shear_modulus_gpa": 42.263, "failures": ["The run was lost."], "structure_from_the_learned_potential": {"cubic_cell_side_angstrom": 11.387, "positions_angstrom": {"Cr": [[6.088, 5.556, 6.514], [11.181, 9.765, 7.474], [4.943, 7.915, 5.343], [10.158, 2.099, 1.616], [7.938, 7.622, 5.031], [2.512, 3.995, 2.766], [4.045, 9.283, 1.68], [3.719, 5.884, 5.435], [10.425, 8.38, 2.573], [9.906, 4.611, 1.269], [0.54, 3.55, 1.056]], "Fe": [[3.928, 4.254, 7.244], [6.43, 8.109, 6.89], [11.191, 10.595, 10.041], [3.889, 1.829, 2.907], [0.304, 1.615, 5.565], [8.649, 5.039, 5.364], [7.599, 7.592, 11.196], [8.26, 0.705, 2.108], [1.552, 8.848, 2.069], [9.787, 11.3, 5.976], [5.975, 0.006, 2.943], [0.181, 5.66, 10.858], [1.134, 7.121, 8.912], [5.677, 2.755, 7.541], [10.071, 1.098, 3.758], [1.852, 9.406, 9.105], [9.379, 6.109, 3.253], [9.116, 9.416, 0.449], [6.93, 3.291, 5.487], [6.199, 2.638, 2.808], [2.642, 10.995, 2.637], [4.374, 10.481, 4.328], [8.608, 9.283, 6.765], [2.593, 4.819, 0.649], [3.921, 9.852, 10.306], [6.83, 6.72, 9.139], [5.306, 8.087, 10.792], [4.773, 4.637, 2.17], [1.481, 5.599, 4.61], [9.648, 6.868, 0.756], [4.146, 0.17, 0.724], [1.319, 0.065, 7.169], [0.164, 1.255, 11.284], [1.138, 3.159, 10.145], [7.979, 2.698, 0.832], [0.771, 7.67, 3.99], [1.817, 5.433, 6.992], [4.663, 5.823, 11.149], [9.365, 2.482, 5.717], [3.499, 1.561, 7.319], [7.916, 7.774, 2.268], [2.493, 1.982, 0.595], [5.949, 8.789, 3.378], [11.204, 3.887, 6.321], [7.157, 2.567, 10.048], [10.057, 8.652, 4.97], [3.672, 2.78, 9.436], [6.344, 1.055, 0.698], [4.759, 3.998, 4.512], [1.619, 2.928, 7.764], [1.909, 10.505, 0.262], [7.698, 1.045, 4.521], [2.959, 8.761, 4.052], [8.224, 6.68, 7.292], [8.895, 5.569, 10.118], [2.682, 0.592, 5.134], [5.598, 7.223, 1.543], [9.369, 10.699, 8.572], [6.579, 10.162, 5.429]], "Nb": [[6.594, 9.872, 0.899], [0.694, 6.203, 1.954], [8.798, 0.389, 10.785], [4.804, 3.022, 0.361], [8.562, 10.064, 3.593], [10.757, 1.493, 8.237], [2.596, 5.056, 9.472], [11.132, 3.953, 3.797], [11.128, 4.863, 8.558], [2.793, 7.535, 11.294], [10.914, 10.833, 1.602], [6.404, 5.914, 3.807], [9.813, 3.214, 10.494], [5.198, 1.383, 5.258], [2.178, 0.644, 9.519], [3.481, 6.692, 2.886], [1.18, 1.584, 2.936], [5.697, 4.586, 9.278], [0.176, 8.422, 11.323], [2.433, 3.178, 5.249], [8.44, 3.418, 3.325]], "Sc": [[9.715, 7.884, 9.182], [10.686, 6.561, 6.124], [8.344, 3.959, 7.818], [0.573, 10.381, 4.51], [7.636, 0.868, 7.305], [4.223, 7.271, 8.323], [1.917, 8.119, 6.415], [7.189, 5.132, 0.83], [4.092, 10.313, 7.127], [5.288, 0.74, 9.631], [6.929, 9.401, 9.099]]}}, "structure_relaxed_by_dft": {"cubic_cell_side_angstrom": 11.386, "positions_angstrom": {"Cr": [[6.085, 5.666, 6.561], [11.146, 9.37, 7.453], [5.111, 8.08, 5.398], [10.144, 2.068, 1.603], [7.688, 7.577, 5.019], [2.512, 3.924, 2.686], [4.022, 9.261, 1.67], [3.739, 5.928, 5.575], [10.449, 8.344, 2.43], [9.828, 4.632, 1.308], [0.524, 3.562, 1.085]], "Fe": [[3.833, 4.22, 7.315], [6.556, 8.345, 7.218], [11.283, 10.589, 9.853], [3.83, 1.753, 3.019], [0.35, 1.53, 5.676], [8.687, 5.056, 5.367], [7.528, 7.599, 11.219], [8.238, 0.736, 2.059], [1.519, 8.813, 2.054], [9.711, 0.021, 6.002], [6.06, 0.071, 2.931], [0.12, 5.707, 10.801], [0.888, 7.304, 8.774], [5.609, 2.772, 7.433], [10.04, 1.057, 3.785], [2.124, 9.416, 9.098], [9.487, 6.105, 3.289], [9.15, 9.346, 0.399], [6.919, 3.298, 5.429], [6.125, 2.544, 2.831], [2.543, 10.981, 2.71], [4.444, 10.479, 4.284], [8.749, 9.244, 6.716], [2.681, 4.653, 0.478], [4.074, 10.049, 10.394], [6.858, 6.743, 9.076], [5.261, 7.973, 10.698], [4.811, 4.603, 2.242], [1.597, 5.453, 4.527], [9.631, 6.822, 0.641], [4.243, 0.255, 0.995], [1.312, 11.245, 7.238], [0.285, 1.246, 11.264], [1.106, 3.228, 10.151], [7.859, 2.753, 0.815], [0.799, 7.585, 3.966], [1.746, 5.456, 6.955], [4.687, 5.674, 11.157], [9.358, 2.48, 5.716], [3.34, 1.617, 7.253], [7.926, 7.72, 2.292], [2.575, 1.99, 0.585], [6.003, 8.824, 3.331], [11.19, 3.884, 6.293], [7.401, 2.441, 9.882], [9.89, 8.4, 4.714], [3.507, 3.109, 9.629], [6.484, 0.907, 0.436], [4.676, 3.986, 4.57], [1.567, 3.007, 7.834], [1.983, 10.534, 0.258], [7.689, 1.071, 4.549], [2.902, 8.83, 4.01], [8.455, 6.702, 7.302], [8.667, 5.416, 10.092], [2.605, 0.373, 5.153], [5.561, 7.199, 1.524], [9.321, 10.777, 8.542], [6.704, 10.24, 5.412]], "Nb": [[6.678, 9.803, 0.979], [0.783, 6.161, 1.865], [8.933, 0.389, 10.812], [4.981, 2.94, 0.433], [8.573, 10.119, 3.527], [10.676, 1.594, 8.276], [2.412, 5.275, 9.405], [11.11, 3.875, 3.789], [10.979, 4.925, 8.527], [2.78, 7.496, 11.298], [10.966, 10.815, 1.568], [6.39, 5.86, 3.816], [9.907, 3.136, 10.473], [5.162, 1.337, 5.273], [2.137, 0.729, 9.517], [3.472, 6.668, 2.903], [1.109, 1.536, 2.969], [5.785, 4.482, 9.273], [0.273, 8.417, 11.218], [2.354, 3.096, 5.283], [8.42, 3.391, 3.332]], "Sc": [[9.506, 7.941, 9.334], [10.821, 6.576, 6.117], [8.318, 3.934, 7.752], [0.403, 10.268, 4.519], [7.513, 0.851, 7.329], [4.222, 7.281, 8.299], [2.08, 8.253, 6.406], [7.17, 5.194, 0.913], [4.245, 10.383, 7.255], [5.113, 1.071, 9.545], [6.885, 9.78, 9.432]]}}, "notes_on_the_results": {"known_limit": "This method's moduli of metallic glasses are probably too high for r²SCAN, because DFT's stresses are taken along the ions' moves that a learned potential proposes. "}, "run_times": ["melt and quench on the learned potential PET-OMat-S 1.0 (with VASP's single points, to correct its pressure), 4 runs (98 to 102 atoms): 3,742 to 4,359 s each on 16 vCPUs (AMD EPYC, Intel Xeon).", "r²SCAN relaxation in VASP, 4 runs (98 to 102 atoms): 5,713 to 11,984 s each on 16 vCPUs (AMD EPYC, Intel Xeon).", "r²SCAN elastic constants in VASP, 3 runs (98 to 102 atoms): 4,089 to 8,606 s each on 16 vCPUs (AMD EPYC, Intel Xeon).", "r²SCAN elastic constants in VASP, with no result: 5,842 s on 16 vCPUs (Intel Xeon)."]}